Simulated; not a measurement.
{"formula": "MgPt7Ge2", "space_group": "I4/mmm", "property": "surface energy and work function", "of": {"face": "(0 0 1)", "terminations": ["half a plane of Ge, with 2 Pt at 1.54 Å beneath it as cut", "half a plane of Ge, with 2 Pt at 1.48 Å beneath it as cut"]}, "method": {"name": "r²SCAN on a slab", "program": "dft", "known_error": "In our r²SCAN tests, work functions were 0.2 eV too low on average and up to 0.7 (37 faces of 16 crystals), and five elements' mean surface energies within 21% of measurement; compounds' are untested."}, "notes": ["The surface stress is rough: in our test on one face of a metal, it went from 0.8 to 1.9 N/m with the mesh and the thickness.", "The cut leaves half of one plane on each side, and a face that ends in a whole plane can have very different values.", "The cut breaks 24.9 Pt–Ge (2.49 to 2.53 Å) and 12.4 Pt–Pt (3.02 Å) bonds per nm², for the two new faces together.", "The slab's two sides differ, so its energy and stress are their means, and any pair of numbers is in the order of the terminations.", "The slab is bare and stoichiometric. A learned potential (PET-OMat) chose its cut and starting positions, from which r²SCAN relaxed it, with its middle held. A reconstruction may have been missed, and no other thickness was tried.", "The values leave out spin–orbit coupling."], "values": {"mean_surface_energy_J_per_m2": 1.4, "work_function_eV": [5.1, 5.0], "mean_tensile_surface_stress_averaged_over_directions_N_per_m": 2.8, "outer_atoms_move_out_from_slab_middle_A": [{"Ge": -0.18}, {"Ge": -0.35}]}, "structure": {"cell": {"a": 4.008, "c": 19.96}, "sites": [["Mg", "2a", 0, 0, 0], ["Pt", "2b", 0, 0, 0.5], ["Pt", "4d", 0, 0.5, 0.25], ["Pt", "8g", 0, 0.5, 0.0986], ["Ge", "4e", 0, 0, 0.3271]], "relaxed_in": "r²SCAN", "starting_structure": "a calculated one from the Alexandria database", "slab": {"atoms": 40, "thickness_A": 20.0, "surface_cell": {"a": 5.67, "b": 5.67, "gamma": 90.0}}}, "ground_state": {"method": "r²SCAN", "program": "dft", "energy_above_hull_meV_per_atom": 0, "magnetic_order": "none"}, "run_times": {"this_property": ["The learned potential PET-OMat, first guess at the structure, which DFT may not use (10 atoms): 14 s on 4 vCPUs (AMD EPYC).", "The learned potential PET-OMat, screening and relaxations of candidate slabs, 3 runs (at most 112 atoms): from 70 s (1 face) to 4.5 min (13 faces) on 16 vCPUs (AMD EPYC), summing to 6.9 min.", "r²SCAN relaxation in a fixed cell (50 atoms, 21 k-points, cell with vacuum, 5 steps): 6 s on one H100 GPU.", "r²SCAN relaxation in a fixed cell (40 atoms, 49 k-points, cell with vacuum, 5 steps): 2.2 min on 4 vCPUs (Intel Xeon 6975P-C).", "r²SCAN single point, 3 runs: from 2.6 min (50 atoms, 50 k-points, cell with vacuum) to 7.2 min (20 atoms, 700 k-points) on 4 vCPUs (Intel Xeon), summing to 13 min.", "r²SCAN single point (10 atoms, 1,550 k-points): 94 s on 16 vCPUs (AMD EPYC).", "r²SCAN relaxation in a fixed cell, 3 runs (cell with vacuum): from 51 s (30 atoms, 36 k-points, 5 steps) to 2.0 min (60 atoms, 20 k-points, 5 steps) on 16 vCPUs (AMD EPYC), summing to 4.3 min.", "r²SCAN single point, 6 runs: from 26 s (10 atoms, 1,428 k-points) to 4.6 min (60 atoms, 42 k-points, cell with vacuum) on 16 vCPUs, summing to 8.4 min.", "Together these used 6.7 vCPU-hours and 6 s of an H100.", "These runs were for 5 cuts of its faces together."]}}